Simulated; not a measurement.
{"formula": "NiTiAsO6", "space_group": "P-31c", "property": "refractive index and optical absorption", "method": {"name": "r²SCAN+U by independent particles, moved to HSE06's gap, without excitons, local fields, phonons or spin–orbit coupling", "program": "dft", "known_error": "We have no test on magnets, and in our tests on 54 other crystals with direct gaps over 1.2 eV, it missed the refractive index measured below the gap by 3% on average."}, "notes": ["HSE06 can hold up moments and open a false gap in a compound that is really a metal, as many with one d electron or a mixed valence are.", "The onsets share the error of HSE06's gap. In our tests on 44 magnetic insulators of 3d metals, HSE06 missed the measured gap, mostly an edge of absorption, by 0.7 eV on average, and was usually too wide.", "The remaining notes are on the crystal's structure and ground state.", "In our tests on oxides, the gap in r²SCAN with a U missed measured ones by 0.5 eV on average, and was about as often too wide as too narrow.", "r²SCAN+U can choose the wrong magnetic order, or give one to a crystal that really has none."], "caution": "Some of these results are doubtful; see the notes after them.", "structure": {"cell": {"a": 4.959, "c": 8.515}, "sites": [["Ni", "2b", 0, 0, 0], ["Ti", "2c", "1/3", "2/3", 0.25], ["As", "2d", "2/3", "1/3", 0.25], ["O", "12i", 0.0194, 0.3619, 0.6326]], "relaxed_in": "r²SCAN+U (U = 2.4 eV on Ni and 1.4 eV on Ti)", "starting_structure": "a calculated one from the Alexandria database"}, "values": {"refractive_index_at_long_wavelengths": 3.43, "electronic_permittivity": 12.9, "refractive_index_at_589_nm": 1.53, "refractive_index_at_589_nm_by_polarisation": {"across c": 1.81, "along c": 0.61}, "birefringence_at_long_wavelengths": 2.434, "birefringence_at_589_nm": 1.73, "abbe_number": null, "onset_of_direct_absorption_at_1_per_μm_eV": 0.8, "onset_above_band_gap_eV": 0.05, "onset_of_direct_absorption_at_10_per_μm_eV": 0.84, "direct_absorption_at_589_nm_per_μm": 27, "efficiency_of_an_ideal_solar_cell_0.5_μm_thick_by_direct_absorption_percent": 23.3}, "ground_state": {"method": "r²SCAN+U", "program": "dft", "energy_above_hull_meV_per_atom": 169, "magnetic_order": "antiferromagnetic", "kind_of_order_is_decided_in_this_method": false}, "notes_on_the_results": {"notes": ["Every transition is moved up by 0.62 eV, which makes the least direct gap 0.80 eV, as in HSE06. The band gap in HSE06 is 0.75 eV, and without phonons nothing is absorbed between the two.", "The transition across r²SCAN+U's least direct gap is weak: its Kane energy 2|p|²/m is 0.17 eV, as a mean over polarisations (0.10 across c and 0.31 along c). No transition at that point up to 3.0 eV higher has a mean Kane energy of 1 eV. But absorption is strong just above that gap, so the transition across the least direct gap doesn't describe the edge.", "Some polarisation reaches 1 per μm at 0.80 eV, and at 1.03 eV all of them do, a spread of 0.23 eV.", "Up to 8 eV, the mean ε₂, smoothed by 0.1 eV, has peaks of 18 at 1.1 eV and 4.0 at 4.9 eV.", "Light of 589 nm lies above the direct gap, so the index there is the real part of a complex one, which we haven't tested and which can change fast with the wavelength. The mean index doesn't rise from 656 nm to 486, where it is 1.78 and 1.43, so it has no Abbe number.", "The mean indices, the absorption, its onsets and the efficiency are from n and k averaged over the three principal polarisations, whose permittivities are the eigenvalues of the complex tensor. The electronic permittivity is the mean of those eigenvalues in the static limit, and so needn't be the mean index squared. At 589 nm the three polarisations have indices of 0.53, 1.80 and 2.26, and coefficients 4πk/λ of 56, 11 and 14 per μm. The calculated state has less symmetry than the space group, so the principal polarisations aren't those that the space group singles out, and this spectrum is that of one domain. A figure across c is from ε averaged over that plane. The onsets that are given for single polarisations are for linear ones, which needn't be these. Where the polarisations differ much, a real film or powder can be far from their mean, depending on its grains' size and orientation. For the first polarisation, ε₁ is negative, and a flat face would reflect 77% of the light, so the coefficient says how fast light dies away inside the crystal, and not how much of a beam is absorbed. Strong transitions at lower photon energies push at least one polarisation's ε₁ near or below zero there. Local fields and those transitions' lifetimes would move and weaken that resonance, so the values at this wavelength are only rough.", "Sunlight (AM1.5G) offers 57.9 mA/cm² above the band gap of 0.75 eV, of which a film 500 nm thick on a mirror, with no reflection at its front, absorbs 54.4 by direct transitions. With only the radiative loss of a perfect absorber with that gap, a film's efficiency would be 23.3%. That is as uncertain as the absorption near the edge.", "The shift exceeds the gap that it corrects, so the strength of the absorption near the edge is uncertain. Where that absorption is strong, the index is uncertain too, even at long wavelengths. In a magnet one shift for all transitions is crude, and those within an ion's own shell, which colour many such crystals, are missing. Its magnetic order, with its orbitals, has less symmetry than the given structure, and so adds to any difference between polarisations. Domains, or warmth, would average that part out.", "The order of its spins splits polarisations that the given structure makes alike, so the spread of the onsets is unsure, and the birefringence may owe something to that order.", "The remaining notes are on the crystal's structure and ground state.", "The magnetic order is undecided, since the runs disagree on how the lowest states rank.", "In its magnetic order, a distortion strains the crystal by up to 2.2% and shifts atoms by up to 0.07 Å, which is averaged out in the structure that is given."]}, "run_times": {"this_property": ["HSE06 single point with band energies, 3 runs (36 atoms, 24 k-points, spin-polarised): from 2.0 min to 2.6 min (both of those: bands at 7 k-points) on 16 vCPUs (AMD EPYC), summing to 7.1 min.", "PBEsol+U single point, 2 runs (36 atoms, 12 k-points, spin-polarised): 15 to 20 s each on 4 vCPUs (AMD EPYC).", "PBEsol+U search for the lowest filling of the orbitals (36 atoms, 12 k-points, spin-polarised, light settings): 40 s on 4 vCPUs (AMD EPYC).", "r²SCAN+U single point with independent-particle optics (36 atoms, 300 k-points, 290 bands, k·p interpolation between the k-points, spin-polarised): 7.0 min on 16 vCPUs (AMD EPYC).", "r²SCAN+U single point with independent-particle optics (36 atoms, 300 k-points, 1 k-point for the optics, 81 empty bands, spin-polarised): 4.7 min on 16 vCPUs (AMD EPYC).", "Together these used 5.1 vCPU-hours."]}}